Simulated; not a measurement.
{"formula": "ScHf2Pd4Ge4", "space_group": "Immm", "property": "optical response and colour of a metal", "method": {"name": "r²SCAN", "program": "dft", "known_error": "In our tests on 21 metals, its reflectance near 633 nm missed the measured one by 4 percentage points in the median, but by 19 to 28 in copper, TiN and AuAl₂, and in an earlier test by 38 in VN."}, "notes": ["The spectrum is that of independent particles, without local fields or spin–orbit coupling. The free electrons' damping isn't calculated, but taken as 0.1 eV. The transitions between bands are smeared by 0.1 eV, and their lifetimes, which would smooth peaks and dips, are left out.", "A reflectance is a flat surface's at normal incidence, and the colour is that of its mirror reflection in daylight. They and ε are means over polarisations. The film is free-standing and has that mean ε, and the sunlight is AM1.5G. The sphere is far smaller than the wavelength, and a value for a range is a mean over photon energy. The dip is the lowest clear local minimum from 390 to 750 nm, and its place is only rough.", "The lowest plasmon is taken as the first energy at which ε₁ rises through zero with an ε₂ under 2, or under 5 if that zero is sharp. The strongest peak of energy loss can lie far higher. Over 8 eV ε₁ often grazes zero, so the plasmon can be many eV wide, and another zero could have counted. Its energy hasn't been tested against measurement."], "values": {"unscreened_plasma_energy_of_free_electrons_eV": 2.52, "least_unscreened_plasma_energy_over_polarisations_eV": 1.82, "polarisation_of_plasmon_and_onset": "along a", "lowest_plasmon_eV": 16.82, "interband_onset_eV": null, "reflectance_percent": {"450 nm": 51, "550 nm": 48, "633 nm": 50, "650 nm": 50}, "permittivity_at_633_nm": {"ε1": 6.5, "ε2": 20}, "dip_in_reflectance": {"wavelength_nm": 570, "reflectance_percent": 47}, "interband_ε2": {"0.5 eV": 37, "0.75 eV": 22, "1 eV": 19, "1.25 eV": 21, "1.5 eV": 22, "2 eV": 20, "3 eV": 16, "5 eV": 9.0}, "colour_CIELAB": {"L*": 75, "a*": 2, "b*": -3, "C*": 3}, "sunlight_absorbed_by_an_opaque_piece_percent": 50, "daylight_through_a_10_nm_film_percent": 24, "width_of_hyperbolic_range_eV": 0.0, "absorption_of_a_small_sphere_in_water_um2_per_um3": {"400 to 700 nm": 12, "700 to 1350 nm": 4.5}, "mean_interband_ε2_from_800_to_2500_nm": 23}, "structure": {"cell": {"a": 4.007, "b": 6.976, "c": 13.342}, "sites": [["Sc", "2a", 0, 0, 0], ["Hf", "4j", 0.5, 0, 0.3765], ["Pd", "8l", 0, 0.2953, 0.3253], ["Ge", "4h", 0, 0.1868, 0.5], ["Ge", "4i", 0, 0, 0.2149]], "relaxed_in": "r²SCAN", "starting_structure": "a calculated one from the Open Quantum Materials Database"}, "ground_state": {"method": "r²SCAN", "program": "dft", "energy_above_hull_meV_per_atom": 46, "magnetic_order": "none"}, "notes_on_the_results": {"notes": ["The free electrons' plasma energy is 2.52 eV (3.0 along a, 2.5 along b and 1.8 along c). The plasmon is given for light polarised along a, where the crystal conducts best. That polarisation's ε₁ first rises through zero at 0.59 eV, but with an ε₂ of 31 that is too damped to count as a plasmon. The lowest zero that is sharp, or has little loss, is the plasmon at 16.82 eV.", "For light polarised along a, the ε₂ of the transitions between bands is already over 1 at 0.3 eV, the lowest energy that is looked at, so no onset is given. A clear window, in which it stays under 1 just above the plasmon, is looked for only where the plasmon lies under 5 eV.", "At 633 nm, depending on the polarisation, it reflects 47% along a, 51% along b and 51% along c, a contrast of 4 points.", "The absorption of a small sphere of it in water has no strong, clear peak between 0.5 and 5 eV, but rises to 52 μm² per μm³ by 5 eV. The sphere's plasmon needs ε₁ near −3.5 and a small ε₂.", "From 2.68 eV to 5.33 eV, ε₁ is negative for one polarisation and positive for another, and that is the widest of several such stretches. But to count as hyperbolic it has to be larger in size than ε₂ in both, and no such range is 0.05 eV wide. Within that stretch it comes nearest at 3.16 eV, where ε is −0.68 + 12i along a, −3.5 + 14i along b and 4.2 + 14i along c."]}, "run_times": {"this_property": ["r²SCAN single point with independent-particle optics (11 atoms, 432 k-points, 187 bands, k·p interpolation between the k-points): 6.0 min on 4 vCPUs (Intel Xeon)."]}}